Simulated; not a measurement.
{"formula": "CePrO2Te", "space_group": "I4mm", "property": "effective masses", "method": {"name": "r²SCAN without spin–orbit coupling or phonons, as the bare bands' conductivity masses, averaged over each edge's carriers at 300 K", "program": "Our DFT code and BoltzTraP2 26.3.1", "known_error": "We have no test on magnets or on bands as narrow as its holes', whose masses depend strongly on the functional, and whose real carriers often hop as small polarons."}, "notes": ["A carrier's mass is the harmonic mean over directions.", "The distance to the next band is the least at one k-point, among the states within 0.1 eV of the edge.", "The masses are averaged over magnetic domains.", "A density-of-states mass is that of one band with both spins which would hold as many carriers.", "Spin–orbit coupling on its heavy atoms can change the masses markedly.", "Real 4f levels, which are left out, can lie within the gap, and then take the place of a band edge.", "The moments are held in their order, which a real crystal may have lost at 300 K. Another order, even of nearly the same energy, can halve or double a heavy mass.", "Coordinates of k are in the reciprocal axes of the conventional cell.", "The remaining notes are on the crystal's structure and ground state.", "Pr is calculated as trivalent, with its 4f electrons held in the core, so their moment and levels are left out. Its PAW file is pslibrary's, regenerated with an added f projector that was set by agreement with VASP.", "Beside the open 4f shell of trivalent Ce, Eu or Yb, the gap in r²SCAN usually opens at the 4f levels, and was 4 to 8 times too narrow in our tests on five oxides.", "The ground state's values with spin–orbit coupling are our DFT code's without it, plus the changes that VASP finds in r²SCAN, since our DFT code can't add it with our PAW files that hold 4f electrons in the core.", "r²SCAN can choose the wrong magnetic order, or give one to a crystal that really has none."], "caution": "Some of these results are doubtful; see the notes after them.", "values": {"electron_mass_mₑ": 2.1, "electron_masses_by_direction_mₑ": {"in the ab plane": 1.6, "along c": 6.9}, "electron_density_of_states_mass_mₑ": 1.3, "effective_density_of_conduction_states_at_300_K_per_cm3": 3.6e+19, "conduction_bottom_at": "zone-boundary point k = (0, 0, 1)", "distance_to_the_next_conduction_band_of_its_spin_eV": 0.2, "distance_to_the_conduction_bottom_of_the_other_spin_eV": 0.36, "hole_mass_mₑ": 26, "hole_masses_by_direction_mₑ": {"in the ab plane": 33, "along c": 18}, "hole_density_of_states_mass_mₑ": 14, "effective_density_of_valence_states_at_300_K_per_cm3": 1.3e+21, "valence_top_at": "near k = (0.19, 0, 0.66)", "distance_to_the_next_valence_band_of_its_spin_eV": 1.28, "distance_to_the_valence_top_of_the_other_spin_eV": 1.35}, "structure": {"cell": {"a": 4.089, "c": 13.009}, "sites": [["Ce", "2a", 0, 0, 0], ["Pr", "2a", 0, 0, 0.3181], ["O", "4b", 0, 0.5, 0.4115], ["Te", "2a", 0, 0, 0.6623]], "relaxed_in": "r²SCAN", "starting_structure": "a calculated one from the Open Quantum Materials Database"}, "ground_state": {"method": "r²SCAN", "program": "our DFT code", "energy_above_hull_meV_per_atom": 0, "magnetic_order_without_the_4f_moments_of_Pr": "ferromagnetic", "kind_of_order_is_decided_in_this_method": false}, "notes_on_the_results": {"notes": ["HSE06 puts the conduction bottom at zone-boundary point k = (0.5, 0.5, 0), so the electrons' masses may differ from these.", "HSE06 puts the valence top at Γ, so the holes' masses may differ from these.", "The gap of these bands, 0.62 eV, is well under HSE06's, 2.47, so their edges may be other states than the real ones, or have other shapes.", "The conduction band may be cerium's 4f, which r²SCAN misplaces.", "The remaining notes are on the crystal's structure and ground state.", "r²SCAN leaves the 4f electron of trivalent Ce at the Fermi level, which can make an insulator a metal. A partly filled 4f shell has several states in r²SCAN, and a calculation can end in one that is up to 0.1 eV per atom above the lowest. Pr's filled 4f level can really lie above the anions' bands, and narrow the gap greatly.", "The magnetic order is undecided, since an order that lay near or below parallel spins in rougher runs has no final run on this structure.", "A distortion to a lower symmetry strains the crystal by up to 0.4% and shifts atoms by up to 0.03 Å, which is averaged out in the structure that is given.", "The ground state's band edges weren't searched for again with spin–orbit coupling, so its gap with that may be too wide."]}, "run_times": {"this_property": ["Our DFT code, r²SCAN single point with band energies, 4 runs (5 atoms, 405 k-points, spin-polarised): from 34 s (bands at 137 k-points) to 98 s (bands at 320 k-points) on 16 vCPUs, summing to 4.6 min.", "Our DFT code, r²SCAN single point with band energies, 2 runs (5 atoms, 405 k-points, spin-polarised): 5.1 min (bands at 1 k-point) and 5.2 min (bands at 63 k-points) on 4 vCPUs (Intel Xeon).", "BoltzTraP2, band interpolation and Boltzmann transport (5 atoms, 5 bands, 373 irreducible k-points): 9 s on 4 vCPUs (Intel Xeon).", "Together these used 1.9 vCPU-hours."]}}